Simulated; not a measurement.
{"material": "amorphous Si₇₈P₂₂ oxide", "family": "silicate glasses and oxynitrides", "design": {"base": "Si", "second": "P", "second_percent": 22, "third": null, "third_percent": 0, "fourth": null, "fourth_percent": 0, "nitrogen": 0}, "nominal_atomic_percent": {"O": 67.85, "P": 7.07, "Si": 25.08}, "method": "One cell of this glass, which learned potentials quenched from the melt and DFT then relaxed. One cell's values scatter about the glass's. Springs kept the hot anions from pairing. So fast a quench leaves more disorder than a real glass has, and the composition may really crystallise or unmix. VASP then calculated the cells in r²SCAN+rVV10 at one k-point, without spin. A learned potential proposes how the ions follow a strain or a field, and directions in which it slides are pinned. That can leave one cell's modulus a fifth too high. The moduli are Voigt's averages, an upper bound. Neighbours are counted within 1.32 times the cation's usual distance to its three nearest anions, and their means are over the cations. The mean bond length averages each kind of bond's median. The formation energy is from the elements' crystals and molecules, with no correction. The electrons' responses are plain r²SCAN's. The spectrum is of independent electrons on a finer mesh, with the empty bands raised by HSE06's shift. Tauc's line is fitted where α is 30,000 to 200,000 per cm, and no gap is given where it ends well below the cells' lowest transitions. The index is at 633 nm, from ε∞ in a finite field, with that spectrum's dispersion.", "check_against_measurements": {"summary": "Against measurements on dense films and bulk glasses of oxides and oxynitrides, this method's mean error, and its root-mean-square error in a change, were: density 1% low and 5% (45 cases); Young's modulus 18% low and 21% (29 cases); index 1% high and 3% (34 cases); dielectric constant κ 3% low and 37% (76 cases); Tauc gap 13% low and 23% (31 cases, and 1 with no value). Over amorphous materials of all sorts, they were 1% high and 2% for 50 bond lengths, and 1% high and 13% for 53 coordination numbers. No formation energy or thermal conductivity was compared.", "properties": {"density": {"bar": "met", "least_change_taken_as_resolved": "12%"}, "Young's modulus": {"bar": "missed, with an error in a change of 21% (23% among films), against a bar of 11% and 64% for predicting no change", "least_change_taken_as_resolved": "26%"}, "refractive index": {"bar": "missed, with an error in a change of 4.1% among films, against a bar of 3.5% and 19% for predicting no change", "least_change_taken_as_resolved": "7%"}, "dielectric constant κ": {"bar": "missed, with an error in a change of 37% (45% among films), against a bar of 15% and 90% for predicting no change", "least_change_taken_as_resolved": "57%"}, "Tauc gap": {"bar": "missed, with an error in a change of 23%, against a bar of 9% and 39% for predicting no change", "least_change_taken_as_resolved": "26%"}, "mean bond length": {"bar": "missed, with an error in a change of 2.7% among films, against a bar of 2% and 22% for predicting no change", "least_change_taken_as_resolved": "4%"}, "mean coordination number": {"bar": "missed, with an error in a change of 13% (15% among films), against a bar of 10% and 69% for predicting no change", "least_change_taken_as_resolved": "17%"}}}, "atoms_in_the_cell": {"O": 70, "P": 8, "Si": 25}, "density_g_per_cm3": 2.363, "youngs_modulus_gpa": 63.945, "mean_coordination": 4.061, "mean_bond_length_angstrom": 1.598, "formation_energy_ev_per_atom": -2.798, "static_dielectric_constant": 4.34, "refractive_index": 1.49, "tauc_gap_ev": 7.925, "bulk_modulus_gpa": 41.057, "shear_modulus_gpa": 25.776, "electronic_dielectric_constant": 2.197, "hse06_gap_between_levels_at_gamma_ev": 6.473, "failures": [], "structure_from_the_learned_potential": {"cubic_cell_side_angstrom": 11.342, "positions_angstrom": {"O": [[5.827, 10.3, 8.506], [7.689, 5.979, 2.904], [3.348, 9.417, 8.601], [4.217, 10.906, 6.65], [1.439, 4.727, 9.571], [5.078, 5.226, 10.219], [9.521, 1.209, 3.397], [1.815, 3.054, 4.996], [0.77, 3.606, 7.329], [6.919, 2.789, 6.569], [8.832, 10.382, 0.901], [6.697, 3.278, 11.218], [11.038, 2.877, 9.377], [8.557, 3.377, 8.51], [6.74, 11.087, 10.81], [5.671, 4.868, 4.38], [9.093, 7.307, 9.711], [2.038, 1.51, 2.611], [1.646, 7.618, 6.259], [3.808, 3.324, 3.543], [1.903, 10.267, 1.367], [3.585, 6.506, 1.747], [10.869, 0.605, 0.946], [8.697, 3.399, 1.87], [4.131, 2.817, 10.625], [2.566, 5.285, 6.531], [9.154, 10.313, 4.609], [9.278, 6.595, 0.764], [9.671, 4.937, 10.321], [9.337, 7.938, 5.178], [11.003, 9.481, 0.301], [7.351, 5.816, 10.733], [4.173, 7.24, 6.456], [7.803, 0.849, 5.123], [1.212, 7.689, 1.459], [7.058, 6.935, 5.316], [9.031, 2.384, 10.891], [2.368, 9.886, 5.052], [5.843, 7.101, 0.801], [6.52, 7.688, 9.423], [8.237, 9.759, 9.142], [6.016, 2.443, 4.102], [6.464, 10.303, 2.014], [1.855, 8.608, 10.491], [5.458, 7.23, 3.261], [3.359, 0.995, 4.773], [10.91, 3.464, 3.241], [7.433, 1.27, 1.419], [7.479, 0.994, 8.555], [4.782, 10.264, 4.082], [2.541, 6.962, 8.42], [0.371, 5.149, 5.119], [2.398, 1.061, 11.311], [8.986, 5.778, 6.519], [10.615, 10.109, 2.673], [5.903, 3.165, 8.793], [8.06, 8.013, 7.279], [2.415, 7.562, 3.787], [4.251, 7.56, 10.347], [4.089, 0.148, 1.814], [4.335, 8.871, 1.845], [1.416, 5.334, 2.691], [5.689, 3.988, 2.039], [3.903, 0.591, 9.134], [10.291, 0.935, 5.81], [9.069, 8.24, 2.761], [2.043, 2.31, 8.993], [10.286, 5.981, 3.08], [8.482, 3.322, 4.45], [0.126, 8.676, 4.396]], "P": [[8.806, 6.153, 10.708], [9.321, 0.487, 4.816], [8.474, 7.073, 6.077], [10.362, 10.605, 1.244], [5.311, 3.658, 3.405], [1.042, 3.511, 8.879], [4.822, 7.414, 1.878], [2.845, 6.808, 6.892]], "Si": [[7.902, 2.625, 0.689], [1.616, 8.478, 4.868], [5.458, 3.662, 10.266], [2.087, 6.774, 2.431], [3.03, 8.114, 9.491], [7.105, 10.922, 9.239], [4.931, 10.301, 2.484], [1.206, 9.036, 0.55], [5.694, 6.713, 10.462], [7.224, 2.545, 8.126], [0.073, 4.961, 3.544], [3.679, 10.813, 5.156], [7.943, 8.192, 8.87], [7.383, 11.087, 0.942], [7.323, 2.399, 5.095], [9.559, 3.376, 9.754], [1.397, 4.265, 5.992], [2.506, 0.439, 1.446], [4.291, 10.649, 8.23], [6.53, 6.212, 3.997], [9.95, 9.037, 3.915], [9.428, 2.84, 3.204], [9.044, 6.696, 2.393], [2.69, 2.181, 3.954], [3.146, 1.695, 10.034]]}}, "structure_relaxed_by_dft": {"cubic_cell_side_angstrom": 11.331, "positions_angstrom": {"O": [[5.828, 10.296, 8.487], [7.673, 5.963, 2.895], [3.354, 9.406, 8.598], [4.202, 10.907, 6.641], [1.417, 4.729, 9.565], [5.07, 5.224, 10.215], [9.51, 1.205, 3.395], [1.825, 3.065, 4.992], [0.781, 3.611, 7.325], [6.893, 2.788, 6.555], [8.824, 10.371, 0.906], [6.689, 3.272, 11.204], [11.017, 2.88, 9.347], [8.531, 3.388, 8.505], [6.743, 11.078, 10.791], [5.648, 4.865, 4.371], [9.092, 7.285, 9.703], [2.02, 1.514, 2.605], [1.656, 7.621, 6.268], [3.807, 3.323, 3.52], [1.895, 10.25, 1.376], [3.59, 6.493, 1.748], [10.856, 0.599, 0.948], [8.691, 3.4, 1.866], [4.12, 2.807, 10.627], [2.571, 5.295, 6.515], [9.144, 10.308, 4.594], [9.264, 6.587, 0.764], [9.649, 4.923, 10.326], [9.32, 7.945, 5.182], [10.987, 9.468, 0.301], [7.341, 5.811, 10.728], [4.179, 7.241, 6.437], [7.792, 0.849, 5.113], [1.209, 7.679, 1.472], [7.059, 6.92, 5.313], [9.021, 2.366, 10.882], [2.359, 9.883, 5.031], [5.847, 7.104, 0.817], [6.523, 7.695, 9.433], [8.243, 9.75, 9.121], [6.011, 2.448, 4.078], [6.452, 10.277, 2.002], [1.857, 8.588, 10.485], [5.452, 7.236, 3.264], [3.363, 1.0, 4.75], [10.905, 3.456, 3.246], [7.42, 1.267, 1.426], [7.477, 0.999, 8.535], [4.78, 10.25, 4.077], [2.568, 6.945, 8.413], [0.364, 5.153, 5.12], [2.381, 1.048, 11.291], [9.005, 5.753, 6.462], [10.605, 10.092, 2.667], [5.88, 3.152, 8.788], [8.062, 7.957, 7.281], [2.421, 7.536, 3.795], [4.259, 7.565, 10.356], [4.076, 0.153, 1.81], [4.317, 8.861, 1.84], [1.422, 5.314, 2.693], [5.693, 4.002, 2.028], [3.901, 0.599, 9.121], [10.271, 0.927, 5.811], [9.044, 8.23, 2.763], [2.034, 2.32, 8.989], [10.276, 5.978, 3.076], [8.476, 3.322, 4.448], [0.127, 8.652, 4.387]], "P": [[8.793, 6.142, 10.705], [9.307, 0.486, 4.811], [8.474, 7.051, 6.062], [10.351, 10.588, 1.242], [5.304, 3.662, 3.387], [1.034, 3.512, 8.871], [4.816, 7.411, 1.882], [2.858, 6.808, 6.884]], "Si": [[7.889, 2.62, 0.692], [1.619, 8.465, 4.864], [5.442, 3.658, 10.263], [2.091, 6.754, 2.431], [3.038, 8.102, 9.488], [7.107, 10.913, 9.219], [4.919, 10.29, 2.476], [1.204, 9.019, 0.553], [5.702, 6.707, 10.468], [7.203, 2.55, 8.114], [0.073, 4.957, 3.543], [3.674, 10.806, 5.145], [7.945, 8.181, 8.863], [7.374, 11.073, 0.942], [7.309, 2.4, 5.083], [9.54, 3.365, 9.746], [1.399, 4.274, 5.987], [2.487, 0.44, 1.443], [4.288, 10.641, 8.218], [6.517, 6.206, 3.992], [9.937, 9.024, 3.914], [9.422, 2.837, 3.201], [9.028, 6.685, 2.392], [2.685, 2.188, 3.94], [3.134, 1.691, 10.024]]}}, "run_times": ["melt and quench on the learned potential PET-MAD-S 1.6, 6 runs (96 to 103 atoms): 3,250 to 7,016 s each on 4 vCPUs (AMD EPYC, Intel Xeon).", "r²SCAN+rVV10 relaxation in VASP, 6 runs (96 to 103 atoms): 324 to 518 s each on 16 vCPUs (AMD EPYC, Intel Xeon).", "r²SCAN response to a field in VASP, 4 runs (96 to 103 atoms): 623 to 1,949 s each on 16 vCPUs (AMD EPYC, Intel Xeon).", "r²SCAN response to a field in VASP (again, by damped steps, as the Born charges had missed their sum rule), 3 runs (99 to 103 atoms): 948 to 2,749 s each on 16 vCPUs (AMD EPYC, Intel Xeon).", "r²SCAN+rVV10 force constants in VASP, 4 runs (96 to 103 atoms): 485 to 705 s each on 16 vCPUs (AMD EPYC, Intel Xeon).", "r²SCAN+rVV10 elastic constants in VASP, 6 runs (96 to 103 atoms): 597 to 1,178 s each on 16 vCPUs (AMD EPYC).", "HSE06 levels in VASP, 4 runs (96 to 103 atoms): 113 to 207 s each on 16 vCPUs (AMD EPYC, Intel Xeon).", "r²SCAN optical spectrum in VASP, 4 runs (96 to 103 atoms): 426 to 812 s each on 16 vCPUs (AMD EPYC, Intel Xeon)."]}